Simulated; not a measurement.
{"formula": "RbLiCuF6", "space_group": "Imma", "property": "electric field gradients and quadrupole couplings", "method": {"name": "r²SCAN", "program": "dft", "known_error": "In our tests on 74 crystals, none a known magnet or with a U, 83 quadrupole couplings lay typically 10% from the measured ones, but small ones can be far off, and in four salts with nearly degenerate d orbitals Fe's Mössbauer splittings were mostly 1.6 to 3 times too large."}, "notes": ["The gradients are for atoms at rest. Vzz is the tensor's principal value of largest size. A coupling is the size of eQVzz/h, for the isotope's tabulated quadrupole moment Q (Stone, IAEA, INDC(NDS)-0833, 2021). A site's number counts its element's sites in the structure's order.", "The gradients are those of the magnetic state, whose order, uneven filling of the orbitals or slight distortion can give a site a gradient or an asymmetry that the structure's symmetry forbids. Where it makes a site's atoms differ, the largest is given. An NQR line leaves out the hyperfine field of that order, which would split it.", "The remaining notes are on the crystal's structure and ground state.", "r²SCAN can choose the wrong magnetic order, or give one to a crystal that really has none."], "caution": "The crystal's structure or ground state is in some doubt; see the notes after the results.", "values": {"sites": {"Rb": {"Vzz_1e21_V_per_m2": -0.9, "asymmetry": 0.6, "isotope": "87Rb", "quadrupole_coupling_size_MHz": 2.89, "highest_NQR_line_MHz": 1.53}, "Li": {"Vzz_1e21_V_per_m2": -0.26, "asymmetry": 0.0, "isotope": "7Li", "quadrupole_coupling_size_MHz": 0.256, "highest_NQR_line_MHz": 0.128}, "Cu": {"Vzz_1e21_V_per_m2": -3.37, "asymmetry": 0.18, "Vzz_axis": "towards a neighbouring F", "isotope": "63Cu", "quadrupole_coupling_size_MHz": 17.9, "highest_NQR_line_MHz": 9.02}, "F1": {"Vzz_1e21_V_per_m2": -5.82, "asymmetry": 0.52}, "F2": {"Vzz_1e21_V_per_m2": 21.2, "asymmetry": 0.21}, "F3": {"Vzz_1e21_V_per_m2": 23.7, "asymmetry": 0.07}}}, "structure": {"cell": {"a": 6.676, "b": 7.315, "c": 10.128}, "sites": [["Rb", "4e", 0, 0.25, 0.5999], ["Li", "4c", 0.25, 0.25, 0.25], ["Cu", "4a", 0, 0, 0], ["F", "4e", 0, 0.25, 0.3293], ["F", "4e", 0, 0.25, 0.9416], ["F", "16j", 0.193, 0.0437, 0.1179]], "relaxed_in": "r²SCAN", "starting_structure": "a calculated one from the Alexandria database"}, "ground_state": {"method": "r²SCAN", "program": "dft", "energy_above_hull_meV_per_atom": 58, "magnetic_order": "antiferromagnetic"}, "notes_on_the_results": {"notes": ["By Löwdin's projections, Cu's d orbitals hold 8.74 electrons, and dxy + dx²−y² − (dxz + dyz)/2 − dz² is −0.19, with z along the axis of Vzz. These counts move charge from anions to cations, so they compare only between sites with like neighbours, and to about 0.03 electron. A positive imbalance makes Vzz more positive, but uneven p orbitals, which aren't counted, often outweigh it.", "The remaining notes are on the crystal's structure and ground state.", "Started from a learned potential's guess instead, DFT relaxes the crystal into another form, with space group C2/m and 13.54 Å³ per atom, which is 4 meV per atom lower.", "Without a U, the gap in r²SCAN of a compound with moments on an open d shell can be several times too narrow."]}, "run_times": {"this_property": ["r²SCAN single point with electric field gradients (36 atoms, 90 k-points, spin-polarised): 76 s on 16 vCPUs (Intel Xeon).", "r²SCAN single point (36 atoms, 90 k-points, spin-polarised): 80 s on 16 vCPUs (Intel Xeon).", "Together these used 42 vCPU-minutes."]}}